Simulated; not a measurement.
{"formula": "CuNpBr6", "space_group": "C2", "property": "band gap", "method": {"name": "HSE06, without phonons or spin–orbit coupling", "program": "dft", "known_error": "We have no test on such magnets, and in our tests on four magnetic dioxides of actinides HSE06 missed the measured gap by 0.3 eV on average."}, "notes": ["Whether the gap is direct is judged in the zone of the magnetic cell, which is twice as large as the crystal's primitive cell and folds its bands.", "HSE06 can hold up moments and open a false gap in a compound of more than divalent copper that is really a metal.", "Spin–orbit coupling, which is left out, splits a partly filled f shell, and may change this gap markedly.", "The remaining notes are on the crystal's structure and ground state.", "r²SCAN binds monovalent Cu in halides too weakly against divalent Cu and the metal, by 0.3 to 0.5 eV for each Cu atom in our tests against measurement. So it makes the real CuCl, CuBr and CuI unstable, and halides with less Cu too stable.", "A partly filled 5f shell has several states in r²SCAN, and a calculation can end in one that is up to 0.1 eV per atom above the lowest, with another gap and another ranking of the magnetic orders.", "The ground state's moments on neptunium are the spins alone, without the orbital moments that spin–orbit coupling brings. The real moments on neptunium, and their order, may be quite different, or they may vanish.", "r²SCAN puts the filled 5f levels of neptunium too high and the empty ones too low, so the real gap may be much wider than r²SCAN's, as it was by 1.5 to 2 eV in our tests of three dioxides.", "r²SCAN+rVV10 can choose the wrong magnetic order, or give one to a crystal that really has none."], "caution": "The crystal's structure or ground state is in some doubt; see the notes after the results.", "values": {"band_gap_eV": 1.59, "gap_type": "indirect", "least_direct_gap_eV": 1.66, "band_gap_with_spin_orbit_eV": null}, "structure": {"cell": {"a": 6.656, "b": 11.799, "c": 6.666, "beta": 103.1}, "sites": [["Cu", "2a", 0, 0, 0], ["Np", "2b", 0, 0.1044, 0.5], ["Br", "4c", 0.2089, 0.9375, 0.7725], ["Br", "4c", 0.2264, 0.2615, 0.7379], ["Br", "4c", 0.2188, 0.5863, 0.7517]], "relaxed_in": "r²SCAN+rVV10", "starting_structure": "a calculated one, made by putting other elements into a structure from the Materials Project or the Crystallography Open Database and relaxing it with the learned potential PET-OMat"}, "ground_state": {"method": "r²SCAN+rVV10", "program": "dft", "energy_above_hull_meV_per_atom": 31, "band_gap_eV": 0.32, "band_gap_with_spin_orbit_eV": 0.22, "magnetic_order": "antiferromagnetic"}, "notes_on_the_results": {"notes": ["HSE06 with spin–orbit coupling isn't set up here for magnets. The change that the coupling makes in r²SCAN+rVV10 would leave a gap of 1.49 eV, but what it does to this partly filled shell there needn't hold in HSE06.", "The remaining notes are on the crystal's structure and ground state.", "The crystal's relaxation moved far from the starting structure."]}, "run_times": {"this_property": ["HSE06 single point with band energies, 2 runs (16 atoms, 18 k-points, bands at 6 k-points, spin-polarised): 21 to 35 min each on 32 vCPUs (Intel Xeon).", "PBEsol+U single point, 2 runs (16 atoms, 9 k-points, spin-polarised): 42 s to 4.0 min each on 4 vCPUs (Intel Xeon).", "PBEsol+U search for the lowest filling of the orbitals (16 atoms, 9 k-points, spin-polarised, light settings): 2.2 min on 4 vCPUs (Intel Xeon).", "Together these used 31 vCPU-hours."]}}